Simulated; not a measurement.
{"formula": "V2OF5", "space_group": "P1", "property": "a calculation that gave no result", "of": {"calculation": "a fit to the energies of spin orders", "settings": {"transition": "Curie"}}, "method": {"name": "a fit to the energies of spin orders, for the crystal as relaxed in r²SCAN+U (U = 1 eV on V)", "program": "The DFT code for the ground state"}, "notes": ["The remaining notes are on the crystal's structure and ground state.", "In our tests on five chlorides and bromides, the gap in r²SCAN with a U was up to 1.5 eV too narrow. We have tested no fluoride, whose gap may be several eV too narrow.", "r²SCAN+U can choose the wrong magnetic order, or give one to a crystal that really has none."], "caution": "The crystal's structure or ground state is in some doubt; see the notes after the results.", "structure": {"cell": {"a": 5.137, "b": 5.326, "c": 12.572, "alpha": 88.12, "beta": 89.51, "gamma": 61.28}, "sites": [["V", "1a", 0, 0, 0], ["V", "1a", 0.0073, 0.0062, 0.4883], ["V", "1a", 0.2976, 0.3724, 0.1596], ["V", "1a", 0.3248, 0.3466, 0.6648], ["V", "1a", 0.6417, 0.6897, 0.333], ["V", "1a", 0.6885, 0.6628, 0.821], ["O", "1a", 0.0941, 0.656, 0.0844], ["O", "1a", 0.2467, 0.8818, 0.3903], ["O", "1a", 0.9312, 0.5388, 0.7254], ["F", "1a", 0.064, 0.4758, 0.2861], ["F", "1a", 0.1288, 0.1323, 0.1195], ["F", "1a", 0.1874, 0.2234, 0.5468], ["F", "1a", 0.2582, 0.685, 0.5854], ["F", "1a", 0.387, 0.8237, 0.9413], ["F", "1a", 0.3938, 0.0069, 0.7453], ["F", "1a", 0.4619, 0.4734, 0.7838], ["F", "1a", 0.542, 0.5281, 0.2167], ["F", "1a", 0.5826, 0.0137, 0.2486], ["F", "1a", 0.6034, 0.1868, 0.0534], ["F", "1a", 0.7106, 0.3528, 0.4174], ["F", "1a", 0.7364, 0.1431, 0.6116], ["F", "1a", 0.7777, 0.8183, 0.4513], ["F", "1a", 0.8486, 0.8959, 0.8807], ["F", "1a", 0.9141, 0.3657, 0.9243]], "relaxed_in": "r²SCAN+U (U = 1 eV on V)", "starting_structure": "a calculated one from the Materials Project"}, "ground_state": {"method": "r²SCAN+U", "program": "dft", "energy_above_hull_meV_per_atom": 0, "magnetic_order": "ferromagnetic", "kind_of_order_is_decided_in_this_method": false}, "notes_on_the_results": {"notes": ["The calculation in r²SCAN+U (U = 1 eV on V) gave no ordering temperature. The couplings were to be fitted to the energies of collinear orders. 14 runs were made, in cells of up to 48 atoms, of which 6 are left out, for moments that changed their sizes or directions. The k-meshes have 18 to 40 points. That leaves too few to fix the couplings, so there are no values. Spins that turn over or change size with their order don't follow a Heisenberg model.", "The remaining notes are on the crystal's structure and ground state.", "The magnetic order is undecided, since the lowest states are too close to rank with confidence.", "The gap depends on the order: in r²SCAN+U and on the same k-points, another state, with a net moment of 1.0 μB per formula unit, has a gap that is 0.12 eV wider."]}, "run_times": {"this_calculation": ["r²SCAN+U single point, 14 runs (spin-polarised): from 18 s (24 atoms, 40 k-points) to 50 s (48 atoms, 18 k-points) on 16 vCPUs (AMD EPYC), summing to 8.5 min."]}}